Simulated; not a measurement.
{"formula": "Y6Ru2Ga", "space_group": "Immm", "property": "Mössbauer parameters", "of": {"nucleus": "99Ru"}, "method": {"name": "r²SCAN", "program": "dft", "known_error": "In our tests its isomer shifts missed 11 measured ones by 0.06 mm/s on average, of a range of 1.9."}, "notes": ["The parameters are for atoms at rest. Velocities are for the γ ray of 89.4 keV. The coupling is eQVzz, for the excited level's tabulated quadrupole moment Q of +231 mb (Stone, IAEA, INDC(NDS)-0833, 2021). A site's number counts its element's sites in the structure's order.", "The isomer shift is against Ru metal, from the density at the nucleus by a straight line that is fitted to the measured shifts of 11 sites. Four of those are complex ions, which we calculated in salts of our own choice. We haven't compared this nucleus's calculated couplings with measured ones.", "Where the asymmetry is near 1, the signs and Vzz's axis say little."], "structure": {"cell": {"a": 9.335, "b": 9.531, "c": 10.251}, "sites": [["Y", "8l", 0, 0.3044, 0.2425], ["Y", "8m", 0.1858, 0, 0.1703], ["Y", "8n", 0.2784, 0.3211, 0], ["Ru", "4g", 0, 0.1762, 0], ["Ru", "4i", 0, 0, 0.3758], ["Ga", "2b", 0, 0.5, 0.5], ["Ga", "2d", 0.5, 0, 0.5]], "relaxed_in": "r²SCAN", "starting_structure": "a calculated one from the Alexandria database"}, "values": {"sites": {"Ru1": {"isomer_shift_mm_per_s": 0.18, "quadrupole_coupling_mm_per_s": 0.61, "Vzz_1e21_V_per_m2": 7.87, "asymmetry": 0.81, "Vzz_axis": "along c"}, "Ru2": {"isomer_shift_mm_per_s": 0.22, "quadrupole_coupling_mm_per_s": -0.29, "Vzz_1e21_V_per_m2": -3.7, "asymmetry": 0.05, "Vzz_axis": "along b"}}, "mean_isomer_shift_mm_per_s": 0.2}, "ground_state": {"method": "r²SCAN", "program": "dft", "energy_above_hull_meV_per_atom": 35, "magnetic_order": "none"}, "notes_on_the_results": {"notes": ["By Löwdin's projections, Ru1's d orbitals hold 7.63 electrons, and dxy + dx²−y² − (dxz + dyz)/2 − dz² is −0.07, with z along the axis of Vzz; Ru2's d orbitals hold 7.61 electrons, and dxy + dx²−y² − (dxz + dyz)/2 − dz² is +0.04, with z along the axis of Vzz. These counts move charge from anions to cations, so they compare only between sites with like neighbours, and to about 0.03 electron. A positive imbalance makes Vzz more positive, but uneven p orbitals, which aren't counted, often outweigh it."]}, "run_times": {"this_property": ["r²SCAN single point with electric field gradients, 2 runs (18 atoms): 21 s (500 k-points) and 28 s (192 k-points) on 16 vCPUs.", "r²SCAN single point (18 atoms, 192 k-points): 36 s on 16 vCPUs (Intel Xeon).", "Together these used 23 vCPU-minutes."]}}